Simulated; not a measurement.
{"formula": "YHfPt4Ga2", "space_group": "P-6m2", "property": "plasma frequency and Fermi velocity", "method": {"name": "r²SCAN", "program": "The DFT code and BoltzTraP2 26.3.1", "known_error": "In our tests on 28 metals, its plasma frequencies missed the measured ones by 13% in the median and were mostly too high, most of all in the magnets Fe and FeSn, at 1.7 and 2.6 times the measured."}, "notes": ["BoltzTraP2 interpolated the bands from 135 irreducible k-points. The sums over the Fermi surface are at 300 K, without spin–orbit coupling. The plasma frequency is Drude's, unscreened. All electrons are taken to have one mean free path λ, which isn't calculated. Correlations that make electrons heavier are left out."], "structure": {"cell": {"a": 4.303, "c": 8.912}, "sites": [["Y", "1a", 0, 0, 0], ["Hf", "1d", "1/3", "2/3", 0.5], ["Pt", "2g", 0, 0, 0.3468], ["Pt", "2h", "1/3", "2/3", 0.1768], ["Ga", "2i", "2/3", "1/3", 0.2495]], "relaxed_in": "r²SCAN", "starting_structure": "a calculated one from the Open Quantum Materials Database"}, "values": {"plasma_frequency_eV": 4.57, "rms_fermi_velocity_1e5_m_per_s": 5.79, "resistivity_times_mean_free_path_1e-16_ohm_m2": 15.2, "lowest_plasma_frequency_eV": 2.57, "highest_plasma_frequency_eV": 5.29, "resistivity_times_mean_free_path_along_best_axis_1e-16_ohm_m2": 11.4, "resistivity_times_mean_free_path_along_worst_axis_1e-16_ohm_m2": 43.8}, "ground_state": {"method": "r²SCAN", "program": "dft", "energy_above_hull_meV_per_atom": 26, "magnetic_order": "none"}, "notes_on_the_results": {"notes": ["The plasma frequency is 5.29 eV in the ab plane and 2.57 along c, with a root mean square of 4.57. On their own k-mesh, these sums have 0.43 states per eV and atom at the Fermi level.", "The resistivity times λ is 11.4 × 10⁻¹⁶ Ω m² in the ab plane and 43.8 along c, with a harmonic mean of 15.2."]}, "run_times": {"this_property": ["r²SCAN single point with band energies, 2 runs (8 atoms, 405 k-points): 20 s (bands at 64 k-points) and 27 s (bands at 135 k-points) on 4 vCPUs (AMD EPYC).", "r²SCAN single point with band energies (8 atoms, 405 k-points, bands at 320 k-points): 24 s on 16 vCPUs (AMD EPYC).", "BoltzTraP2, band interpolation and Boltzmann transport, 2 runs (8 atoms, 4 bands): 6 s (64 irreducible k-points) and 6 s (135 irreducible k-points) on 4 vCPUs (AMD EPYC).", "Together these used 10 vCPU-minutes."]}}